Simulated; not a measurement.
{"formula": "CaZnPBr", "space_group": "R-3m", "property": "band gap", "method": {"name": "HSE06, without phonons or spin–orbit coupling, but for the values that name the coupling", "program": "dft", "known_error": "In our tests on 150 semiconductors to which it gave 1 to 4 eV, HSE06 missed the measured gap by 0.3 eV on average, and was up to about 1 eV too narrow in ionic ones."}, "notes": ["Coordinates of k are in the reciprocal axes of the conventional cell."], "values": {"band_gap_eV": 2.15, "gap_type": "indirect", "valence_top_at": "Γ", "conduction_bottom_at": "zone-boundary point k = (0, 0.5, 1)", "least_direct_gap_eV": 2.2, "least_direct_gap_at": "Γ", "band_gap_with_spin_orbit_eV": 2.13}, "structure": {"cell": {"a": 4.045, "c": 39.667}, "sites": [["Ca", "6c", 0, 0, 0.0853], ["Zn", "6c", 0, 0, 0.3107], ["P", "6c", 0, 0, 0.3737], ["Br", "6c", 0, 0, 0.2067]], "relaxed_in": "r²SCAN+rVV10", "starting_structure": "a calculated one from the Alexandria database"}, "ground_state": {"method": "r²SCAN+rVV10", "program": "dft", "energy_above_hull_meV_per_atom": 13, "band_gap_eV": 1.65, "magnetic_order": "none"}, "notes_on_the_results": {"notes": ["The gap with spin–orbit coupling is HSE06's, less the 0.02 eV that the coupling takes from the gap in r²SCAN on this structure."]}, "run_times": {"this_property": ["HSE06 single point with band energies (8 atoms, 64 k-points, bands at 2 k-points): 17 s on 16 vCPUs (Intel Xeon).", "r²SCAN single point, 2 runs (8 atoms): 4 s (64 k-points) and 7 s (256 k-points) on 4 vCPUs (Intel Xeon).", "r²SCAN single point with band energies, 2 runs (8 atoms, 64 k-points): 6 s (bands at 6 k-points) and 14 s (bands at 48 k-points) on 4 vCPUs (Intel Xeon).", "r²SCAN+SOC single point with band energies (8 atoms, 64 k-points, with a search for the band edges over many further k-points): 7 s on 16 vCPUs (Intel Xeon).", "Together these used 8.5 vCPU-minutes.", "Of these, the runs added for a study of the band edges with spin–orbit coupling (methods run: r²SCAN, r²SCAN+SOC) used 3.9 vCPU-minutes.", "A calculation may also rest on runs that weren't added for it."]}}